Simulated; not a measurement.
{"material": "amorphous Y₀.₉Sc₀.₁O₁.₅ on 4H-SiC", "family": "amorphous insulators on GaN and silicon carbide", "design": {"channel": "4H-SiC", "host": "Y", "guest": "Sc", "share": 0.1, "nitrogen": 0}, "what": "one periodic stack of amorphous Y₀.₉Sc₀.₁O₁.₅ and 4H-SiC(0001), with two interfaces", "formula": "Sc4Y34C120H24O69Si120", "method": "Quenched from the melt with the learned potential PET-MAD, and partly relaxed in r²SCAN with the channel's inner planes held. The barriers use this stack's line-up, HSE06 edges for the channel, and dielectric-dependent PBE0 edges for the vibrating glass. The channel is two mirrored halves, whose backs are capped with hydrogen and face each other across a gap.", "check_against_measurements": {"summary": "Barriers for holes were compared with 18 photoemission values from three groups, mostly of simple oxides on GaN. A change of insulator within one group's values was 0.63 eV off, against 1.03 eV for predicting no change, but among the metal oxides alone it was hardly better than predicting no change. Barriers for electrons failed the same check (1.6 eV off, no better than no change), and oxynitrides, the interface's own dipole and the other properties are unchecked.", "properties": {"barrier for holes": {"bar": "missed, with an error in a change of 0.63 eV, where 0.5 was allowed and predicting no change gives 1.03", "least_change_taken_as_resolved": "0.65 eV"}}, "failed": {"barrier for electrons": "an error in a change of 1.63 eV, against a bar of 0.50 and 1.60 for predicting no change"}}, "known_limit": "Against 12 measured cases on GaN and SiC, ten of this method's conduction edges were within about 0.8 eV, as often high as low. MgO's was about 3 eV too low, and that of an oxide of Al and Ti 1.5 eV too high. So a change in the barrier for electrons between insulators was no better than predicting none.", "caveats": ["By our own rule, a cell is partly crystallised if its cations' strongest Bragg peak is over half a perfect crystal's. Glassy ones have 0.15 to 0.4 of it, and some lie between.", "The hybrid's gaps of these glasses can miss those of real films by about 2 eV either way. Silica's is 9.9 eV against a measured 8.9 (Afanas'ev and Stesmans, 2000), and MgO's barriers on GaN are 2.3 eV for holes and 0.1 for electrons, against a measured 1.2 and 2.8 (Supardan and colleagues, 2019)."], "quench_ps": 13.8, "partly_crystallised": false, "strongest_bragg_peak_of_the_cations": 0.314, "barriers_ev": {"electrons": 0.198, "holes": 2.318}, "r2scan_gap_at_one_k_point_ev": 1.384, "largest_force_left_ev_angstrom": 0.122, "structure_from_learned_potential": {"lattice_angstrom": [[9.228, 5.328, 0.0], [-9.228, 5.328, 0.0], [0.0, 0.0, 45.877]], "sites_fractional": [["Si", 0.9964, 0.5, 0.599], ["Si", 0.169, 0.8408, 0.5971], ["Si", 0.0041, 0.0057, 0.5987], ["Si", 0.166, 0.3373, 0.5992], ["Si", 0.3351, 0.6693, 0.5891], ["Si", 0.338, 0.165, 0.5975], ["Si", 0.4985, 0.4991, 0.5965], ["Si", 0.6718, 0.832, 0.5982], ["Si", 0.504, 0.0023, 0.5984], ["Si", 0.6654, 0.3363, 0.5976], ["Si", 0.8364, 0.6715, 0.597], ["Si", 0.832, 0.1684, 0.6004], ["C", 0.1656, 0.6682, 0.5848], ["C", 0.3372, 0.9998, 0.5831], ["C", 0.1708, 0.172, 0.5848], ["C", 0.3313, 0.5003, 0.5831], ["C", 0.5044, 0.8352, 0.5841], ["C", 0.4995, 0.3336, 0.5831], ["C", 0.667, 0.6661, 0.5832], ["C", 0.8348, 0.0033, 0.5849], ["C", 0.6683, 0.1688, 0.5845], ["C", 0.8348, 0.5028, 0.5838], ["C", 0.0027, 0.8386, 0.5835], ["C", 0.9988, 0.3346, 0.5854], ["Si", 0.1653, 0.6666, 0.542], ["Si", 0.3341, 0.0005, 0.5424], ["Si", 0.1671, 0.1675, 0.5432], ["Si", 0.3326, 0.4989, 0.5416], ["Si", 0.5018, 0.8345, 0.5419], ["Si", 0.5001, 0.3331, 0.5424], ["Si", 0.6673, 0.6666, 0.5424], ["Si", 0.8339, 0.001, 0.5433], ["Si", 0.6672, 0.1672, 0.5431], ["Si", 0.8332, 0.5, 0.5427], ["Si", 0.0004, 0.8349, 0.5426], ["Si", 0.9987, 0.3326, 0.5434], ["C", 0.1667, 0.5, 0.5289], ["C", 0.3333, 0.8333, 0.5289], ["C", 0.1667, 1.0, 0.5289], ["C", 0.3333, 0.3333, 0.5289], ["C", 0.5, 0.6667, 0.5289], ["C", 0.5, 0.1667, 0.5289], ["C", 0.6667, 0.5, 0.5289], ["C", 0.8333, 0.8333, 0.5289], ["C", 0.6667, 1.0, 0.5289], ["C", 0.8333, 0.3333, 0.5289], ["C", 0.0, 0.6667, 0.5289], ["C", 0.0, 0.1667, 0.5289], ["Si", 0.1667, 0.5, 0.4876], ["Si", 0.3333, 0.8333, 0.4876], ["Si", 0.1667, 1.0, 0.4876], ["Si", 0.3333, 0.3333, 0.4876], ["Si", 0.5, 0.6667, 0.4876], ["Si", 0.5, 0.1667, 0.4876], ["Si", 0.6667, 0.5, 0.4876], ["Si", 0.8333, 0.8333, 0.4876], ["Si", 0.6667, 1.0, 0.4876], ["Si", 0.8333, 0.3333, 0.4876], ["Si", 0.0, 0.6667, 0.4876], ["Si", 0.0, 0.1667, 0.4876], ["C", 0.1667, 0.6667, 0.4738], ["C", 0.3333, 0.0, 0.4738], ["C", 0.1667, 0.1667, 0.4738], ["C", 0.3333, 0.5, 0.4738], ["C", 0.5, 0.8333, 0.4738], ["C", 0.5, 0.3333, 0.4738], ["C", 0.6667, 0.6667, 0.4738], ["C", 0.8333, 0.0, 0.4738], ["C", 0.6667, 0.1667, 0.4738], ["C", 0.8333, 0.5, 0.4738], ["C", 0.0, 0.8333, 0.4738], ["C", 0.0, 0.3333, 0.4738], ["Si", 0.1667, 0.6667, 0.4327], ["Si", 0.3333, 0.0, 0.4327], ["Si", 0.1667, 0.1667, 0.4327], ["Si", 0.3333, 0.5, 0.4327], ["Si", 0.5, 0.8333, 0.4327], ["Si", 0.5, 0.3333, 0.4327], ["Si", 0.6667, 0.6667, 0.4327], ["Si", 0.8333, 0.0, 0.4327], ["Si", 0.6667, 0.1667, 0.4327], ["Si", 0.8333, 0.5, 0.4327], ["Si", 0.0, 0.8333, 0.4327], ["Si", 0.0, 0.3333, 0.4327], ["C", 1.0, 0.5, 0.4191], ["C", 0.1667, 0.8333, 0.4191], ["C", 0.0, 0.0, 0.4191], ["C", 0.1667, 0.3333, 0.4191], ["C", 0.3333, 0.6667, 0.4191], ["C", 0.3333, 0.1667, 0.4191], ["C", 0.5, 0.5, 0.4191], ["C", 0.6667, 0.8333, 0.4191], ["C", 0.5, 1.0, 0.4191], ["C", 0.6667, 0.3333, 0.4191], ["C", 0.8333, 0.6667, 0.4191], ["C", 0.8333, 0.1667, 0.4191], ["Si", 1.0, 0.5, 0.3778], ["Si", 0.1667, 0.8333, 0.3778], ["Si", 0.0, 0.0, 0.3778], ["Si", 0.1667, 0.3333, 0.3778], ["Si", 0.3333, 0.6667, 0.3778], ["Si", 0.3333, 0.1667, 0.3778], ["Si", 0.5, 0.5, 0.3778], ["Si", 0.6667, 0.8333, 0.3778], ["Si", 0.5, 1.0, 0.3778], ["Si", 0.6667, 0.3333, 0.3778], ["Si", 0.8333, 0.6667, 0.3778], ["Si", 0.8333, 0.1667, 0.3778], ["C", 0.1667, 0.6667, 0.3641], ["C", 0.3333, 0.0, 0.3641], ["C", 0.1667, 0.1667, 0.3641], ["C", 0.3333, 0.5, 0.3641], ["C", 0.5, 0.8333, 0.3641], ["C", 0.5, 0.3333, 0.3641], ["C", 0.6667, 0.6667, 0.3641], ["C", 0.8333, 0.0, 0.3641], ["C", 0.6667, 0.1667, 0.3641], ["C", 0.8333, 0.5, 0.3641], ["C", 0.0, 0.8333, 0.3641], ["C", 0.0, 0.3333, 0.3641], ["H", 0.1667, 0.6667, 0.3407], ["H", 0.3333, 0.0, 0.3407], ["H", 0.1667, 0.1667, 0.3407], ["H", 0.3333, 0.5, 0.3407], ["H", 0.5, 0.8333, 0.3407], ["H", 0.5, 0.3333, 0.3407], ["H", 0.6667, 0.6667, 0.3407], ["H", 0.8333, 0.0, 0.3407], ["H", 0.6667, 0.1667, 0.3407], ["H", 0.8333, 0.5, 0.3407], ["H", 0.0, 0.8333, 0.3407], ["H", 0.0, 0.3333, 0.3407], ["Si", 0.0006, 0.5013, 0.0004], ["Si", 0.1693, 0.8389, 0.9996], ["Si", 0.0013, 0.0015, 0.9985], ["Si", 0.1682, 0.3354, 0.0005], ["Si", 0.3308, 0.6698, 0.9989], ["Si", 0.3346, 0.1697, 0.9994], ["Si", 0.5023, 0.5027, 0.0006], ["Si", 0.6661, 0.8297, 0.9995], ["Si", 0.4979, 0.9988, 0.0007], ["Si", 0.6688, 0.3414, 0.9989], ["Si", 0.839, 0.673, 0.0002], ["Si", 0.8349, 0.1653, 0.9991], ["C", 0.1662, 0.6693, 0.0135], ["C", 0.3347, 0.0033, 0.014], ["C", 0.1675, 0.1685, 0.0133], ["C", 0.3341, 0.5036, 0.0132], ["C", 0.4997, 0.8327, 0.0135], ["C", 0.5011, 0.3353, 0.0135], ["C", 0.669, 0.6674, 0.0142], ["C", 0.8331, 0.9995, 0.0129], ["C", 0.6685, 0.17, 0.0119], ["C", 0.8353, 0.5029, 0.0138], ["C", 0.0038, 0.8384, 0.0136], ["C", 0.9995, 0.3328, 0.0133], ["Si", 0.1666, 0.6673, 0.0547], ["Si", 0.3332, 0.0005, 0.0549], ["Si", 0.1667, 0.1667, 0.0546], ["Si", 0.3335, 0.5009, 0.0547], ["Si", 0.4997, 0.8328, 0.0547], ["Si", 0.5003, 0.3335, 0.0547], ["Si", 0.6672, 0.6669, 0.0549], ["Si", 0.8334, 0.9999, 0.0544], ["Si", 0.6672, 0.1675, 0.0542], ["Si", 0.8335, 0.5005, 0.0548], ["Si", 0.0008, 0.8345, 0.0547], ["Si", 0.9996, 0.3328, 0.0548], ["C", 0.1667, 0.5, 0.0685], ["C", 0.3333, 0.8333, 0.0685], ["C", 0.1667, 1.0, 0.0685], ["C", 0.3333, 0.3333, 0.0685], ["C", 0.5, 0.6667, 0.0685], ["C", 0.5, 0.1667, 0.0685], ["C", 0.6667, 0.5, 0.0685], ["C", 0.8333, 0.8333, 0.0685], ["C", 0.6667, 1.0, 0.0685], ["C", 0.8333, 0.3333, 0.0685], ["C", 0.0, 0.6667, 0.0685], ["C", 0.0, 0.1667, 0.0685], ["Si", 0.1667, 0.5, 0.1098], ["Si", 0.3333, 0.8333, 0.1098], ["Si", 0.1667, 1.0, 0.1098], ["Si", 0.3333, 0.3333, 0.1098], ["Si", 0.5, 0.6667, 0.1098], ["Si", 0.5, 0.1667, 0.1098], ["Si", 0.6667, 0.5, 0.1098], ["Si", 0.8333, 0.8333, 0.1098], ["Si", 0.6667, 1.0, 0.1098], ["Si", 0.8333, 0.3333, 0.1098], ["Si", 0.0, 0.6667, 0.1098], ["Si", 0.0, 0.1667, 0.1098], ["C", 0.1667, 0.6667, 0.1235], ["C", 0.3333, 0.0, 0.1235], ["C", 0.1667, 0.1667, 0.1235], ["C", 0.3333, 0.5, 0.1235], ["C", 0.5, 0.8333, 0.1235], ["C", 0.5, 0.3333, 0.1235], ["C", 0.6667, 0.6667, 0.1235], ["C", 0.8333, 0.0, 0.1235], ["C", 0.6667, 0.1667, 0.1235], ["C", 0.8333, 0.5, 0.1235], ["C", 0.0, 0.8333, 0.1235], ["C", 0.0, 0.3333, 0.1235], ["Si", 0.1667, 0.6667, 0.1647], ["Si", 0.3333, 0.0, 0.1647], ["Si", 0.1667, 0.1667, 0.1647], ["Si", 0.3333, 0.5, 0.1647], ["Si", 0.5, 0.8333, 0.1647], ["Si", 0.5, 0.3333, 0.1647], ["Si", 0.6667, 0.6667, 0.1647], ["Si", 0.8333, 0.0, 0.1647], ["Si", 0.6667, 0.1667, 0.1647], ["Si", 0.8333, 0.5, 0.1647], ["Si", 0.0, 0.8333, 0.1647], ["Si", 0.0, 0.3333, 0.1647], ["C", 1.0, 0.5, 0.1783], ["C", 0.1667, 0.8333, 0.1783], ["C", 0.0, 0.0, 0.1783], ["C", 0.1667, 0.3333, 0.1783], ["C", 0.3333, 0.6667, 0.1783], ["C", 0.3333, 0.1667, 0.1783], ["C", 0.5, 0.5, 0.1783], ["C", 0.6667, 0.8333, 0.1783], ["C", 0.5, 1.0, 0.1783], ["C", 0.6667, 0.3333, 0.1783], ["C", 0.8333, 0.6667, 0.1783], ["C", 0.8333, 0.1667, 0.1783], ["Si", 1.0, 0.5, 0.2195], ["Si", 0.1667, 0.8333, 0.2195], ["Si", 0.0, 0.0, 0.2195], ["Si", 0.1667, 0.3333, 0.2195], ["Si", 0.3333, 0.6667, 0.2195], ["Si", 0.3333, 0.1667, 0.2195], ["Si", 0.5, 0.5, 0.2195], ["Si", 0.6667, 0.8333, 0.2195], ["Si", 0.5, 1.0, 0.2195], ["Si", 0.6667, 0.3333, 0.2195], ["Si", 0.8333, 0.6667, 0.2195], ["Si", 0.8333, 0.1667, 0.2195], ["C", 0.1667, 0.6667, 0.2333], ["C", 0.3333, 0.0, 0.2333], ["C", 0.1667, 0.1667, 0.2333], ["C", 0.3333, 0.5, 0.2333], ["C", 0.5, 0.8333, 0.2333], ["C", 0.5, 0.3333, 0.2333], ["C", 0.6667, 0.6667, 0.2333], ["C", 0.8333, 0.0, 0.2333], ["C", 0.6667, 0.1667, 0.2333], ["C", 0.8333, 0.5, 0.2333], ["C", 0.0, 0.8333, 0.2333], ["C", 0.0, 0.3333, 0.2333], ["H", 0.1667, 0.6667, 0.2566], ["H", 0.3333, 0.0, 0.2566], ["H", 0.1667, 0.1667, 0.2566], ["H", 0.3333, 0.5, 0.2566], ["H", 0.5, 0.8333, 0.2566], ["H", 0.5, 0.3333, 0.2566], ["H", 0.6667, 0.6667, 0.2566], ["H", 0.8333, 0.0, 0.2566], ["H", 0.6667, 0.1667, 0.2566], ["H", 0.8333, 0.5, 0.2566], ["H", 0.0, 0.8333, 0.2566], ["H", 0.0, 0.3333, 0.2566], ["O", 0.9567, 0.967, 0.7595], ["O", 0.3143, 0.6657, 0.9629], ["O", 0.2334, 0.7287, 0.6777], ["Y", 0.3499, 0.9621, 0.6643], ["O", 0.6309, 0.3788, 0.8777], ["O", 0.625, 0.5539, 0.7427], ["O", 0.3544, 0.4168, 0.687], ["O", 0.3365, 0.1682, 0.9638], ["O", 0.6635, 0.3417, 0.6327], ["O", 0.9412, 0.2656, 0.899], ["Y", 0.381, 0.2515, 0.8007], ["Y", 0.8446, 0.9988, 0.6649], ["O", 0.3213, 0.1048, 0.6947], ["O", 0.9822, 0.537, 0.756], ["Y", 0.3817, 0.9081, 0.8051], ["O", 0.1517, 0.7268, 0.8543], ["Sc", 0.4256, 0.348, 0.8868], ["Y", 0.7967, 0.3414, 0.6656], ["O", 0.3434, 0.1455, 0.6325], ["O", 0.0401, 0.7774, 0.7127], ["O", 0.7142, 0.3133, 0.7175], ["O", 0.7901, 0.5423, 0.6811], ["Y", 0.7211, 0.5388, 0.8418], ["O", 0.6116, 0.1498, 0.9198], ["Y", 0.2358, 0.2141, 0.6629], ["Y", 0.1215, 0.3683, 0.788], ["O", 0.3332, 0.2082, 0.7518], ["O", 0.8035, 0.9443, 0.8079], ["O", 0.8628, 0.6988, 0.8045], ["Y", 0.6423, 0.9709, 0.9365], ["O", 0.0015, 0.4976, 0.9645], ["O", 0.2103, 0.578, 0.9062], ["Y", 0.9202, 0.3025, 0.7305], ["O", 0.882, 0.4635, 0.8326], ["O", 0.5839, 0.8963, 0.8919], ["Y", 0.4913, 0.1503, 0.7333], ["O", 0.3492, 0.6276, 0.7183], ["O", 0.3613, 0.1338, 0.8967], ["Y", 0.8178, 0.558, 0.7276], ["O", 0.0431, 0.1007, 0.6918], ["Sc", 0.1282, 0.6726, 0.938], ["O", 0.4088, 0.924, 0.721], ["Y", 0.6487, 0.6187, 0.6608], ["O", 0.6595, 0.8217, 0.9641], ["Y", 0.0421, 0.176, 0.9337], ["Y", 0.8287, 0.334, 0.9335], ["Y", 0.2003, 0.7067, 0.7282], ["O", 0.5202, 0.1142, 0.7808], ["O", 0.1363, 0.4309, 0.84], ["Y", 0.6547, 0.6658, 0.7842], ["O", 0.3597, 0.3594, 0.8472], ["O", 0.8813, 0.2338, 0.7785], ["Sc", 0.3696, 0.0438, 0.9377], ["O", 0.8466, 0.6827, 0.9651], ["O", 0.6978, 0.7995, 0.6895], ["Y", 0.6852, 0.9046, 0.8475], ["O", 0.6103, 0.8251, 0.7641], ["O", 0.0129, 0.0196, 0.6342], ["O", 0.1434, 0.1924, 0.8089], ["O", 0.0098, 0.4524, 0.6928], ["Y", 0.0091, 0.9469, 0.8054], ["Y", 0.1185, 0.0192, 0.7257], ["Y", 0.3378, 0.5064, 0.9353], ["O", 0.6838, 0.1123, 0.8397], ["Y", 0.7261, 0.262, 0.8051], ["O", 0.0234, 0.9936, 0.8578], ["O", 0.614, 0.3951, 0.8071], ["O", 0.9225, 0.5504, 0.9116], ["O", 0.8433, 0.6829, 0.6323], ["Y", 0.1907, 0.9439, 0.8707], ["O", 0.2463, 0.6403, 0.7932], ["Sc", 0.8021, 0.0134, 0.7667], ["O", 0.9935, 0.5062, 0.6349], ["Y", 0.3737, 0.4366, 0.7346], ["O", 0.5083, 0.9912, 0.6334], ["O", 0.174, 0.3554, 0.6348], ["Y", 0.2223, 0.5171, 0.6732], ["O", 0.48, 0.4946, 0.6312], ["Y", 0.6896, 0.5495, 0.9361], ["O", 0.4887, 0.9882, 0.965], ["O", 0.6792, 0.8248, 0.6333], ["Y", 0.3733, 0.5711, 0.8264], ["Y", 0.0118, 0.6887, 0.6644], ["O", 0.6788, 0.365, 0.963], ["O", 0.1381, 0.3458, 0.743], ["Y", 0.1201, 0.2361, 0.8582], ["Y", 0.0413, 0.6421, 0.8019], ["O", 0.4533, 0.8022, 0.8378], ["O", 0.169, 0.3395, 0.9644], ["O", 0.0023, 0.0101, 0.9632], ["O", 0.5048, 0.505, 0.9649], ["O", 0.3927, 0.4705, 0.7867], ["O", 0.2247, 0.2978, 0.9037], ["O", 0.8293, 0.172, 0.637], ["O", 0.7651, 0.0667, 0.7239], ["O", 0.1681, 0.8444, 0.6326], ["Y", 0.3524, 0.7649, 0.8816], ["Y", 0.0148, 0.4894, 0.8727], ["O", 0.372, 0.0516, 0.8399], ["O", 0.2624, 0.8614, 0.9098], ["O", 0.5189, 0.5425, 0.9065], ["O", 0.8389, 0.1625, 0.9618], ["Y", 0.5646, 0.151, 0.8744], ["Y", 0.563, 0.8367, 0.7194], ["O", 0.6114, 0.6666, 0.8338], ["O", 0.1814, 0.847, 0.9639], ["O", 0.172, 0.8779, 0.7918]]}, "structure_after_r2scan": {"lattice_angstrom": [[9.228, 5.328, 0.0], [-9.228, 5.328, 0.0], [0.0, 0.0, 45.877]], "sites_fractional": [["Si", 0.9957, 0.4969, 0.5991], ["Si", 0.1656, 0.8369, 0.5968], ["Si", 0.0011, 0.0029, 0.5986], ["Si", 0.1645, 0.3337, 0.5996], ["Si", 0.3339, 0.6671, 0.5894], ["Si", 0.336, 0.163, 0.5977], ["Si", 0.4968, 0.4975, 0.597], ["Si", 0.6699, 0.8287, 0.598], ["Si", 0.5051, 0.0012, 0.5977], ["Si", 0.6641, 0.3349, 0.5976], ["Si", 0.8366, 0.6695, 0.5975], ["Si", 0.8308, 0.1655, 0.6003], ["C", 0.1643, 0.6658, 0.5847], ["C", 0.3358, 0.9976, 0.5834], ["C", 0.1691, 0.169, 0.5849], ["C", 0.3299, 0.4983, 0.5833], ["C", 0.5033, 0.8329, 0.5838], ["C", 0.4978, 0.332, 0.5834], ["C", 0.6665, 0.6634, 0.5835], ["C", 0.8327, 0.0007, 0.5848], ["C", 0.6683, 0.1684, 0.5843], ["C", 0.8343, 0.5011, 0.584], ["C", 0.0007, 0.8366, 0.5834], ["C", 0.9981, 0.332, 0.5855], ["Si", 0.1653, 0.6661, 0.5419], ["Si", 0.3339, 0.0002, 0.5425], ["Si", 0.1667, 0.167, 0.5433], ["Si", 0.3324, 0.4987, 0.5417], ["Si", 0.5014, 0.8339, 0.5418], ["Si", 0.4999, 0.333, 0.5426], ["Si", 0.6673, 0.6659, 0.5427], ["Si", 0.8336, 0.0005, 0.5433], ["Si", 0.6673, 0.1673, 0.5431], ["Si", 0.8332, 0.4997, 0.5429], ["Si", 1.0, 0.8347, 0.5426], ["Si", 0.9986, 0.3321, 0.5435], ["C", 0.1667, 0.5, 0.5289], ["C", 0.3333, 0.8333, 0.5289], ["C", 0.1667, 1.0, 0.5289], ["C", 0.3333, 0.3333, 0.5289], ["C", 0.5, 0.6667, 0.5289], ["C", 0.5, 0.1667, 0.5289], ["C", 0.6667, 0.5, 0.5289], ["C", 0.8333, 0.8333, 0.5289], ["C", 0.6667, 1.0, 0.5289], ["C", 0.8333, 0.3333, 0.5289], ["C", 0.0, 0.6667, 0.5289], ["C", 0.0, 0.1667, 0.5289], ["Si", 0.1667, 0.5, 0.4876], ["Si", 0.3333, 0.8333, 0.4876], ["Si", 0.1667, 1.0, 0.4876], ["Si", 0.3333, 0.3333, 0.4876], ["Si", 0.5, 0.6667, 0.4876], ["Si", 0.5, 0.1667, 0.4876], ["Si", 0.6667, 0.5, 0.4876], ["Si", 0.8333, 0.8333, 0.4876], ["Si", 0.6667, 1.0, 0.4876], ["Si", 0.8333, 0.3333, 0.4876], ["Si", 0.0, 0.6667, 0.4876], ["Si", 0.0, 0.1667, 0.4876], ["C", 0.1667, 0.6667, 0.4738], ["C", 0.3333, 0.0, 0.4738], ["C", 0.1667, 0.1667, 0.4738], ["C", 0.3333, 0.5, 0.4738], ["C", 0.5, 0.8333, 0.4738], ["C", 0.5, 0.3333, 0.4738], ["C", 0.6667, 0.6667, 0.4738], ["C", 0.8333, 0.0, 0.4738], ["C", 0.6667, 0.1667, 0.4738], ["C", 0.8333, 0.5, 0.4738], ["C", 0.0, 0.8333, 0.4738], ["C", 0.0, 0.3333, 0.4738], ["Si", 0.1667, 0.6667, 0.4327], ["Si", 0.3333, 0.0, 0.4327], ["Si", 0.1667, 0.1667, 0.4327], ["Si", 0.3333, 0.5, 0.4327], ["Si", 0.5, 0.8333, 0.4327], ["Si", 0.5, 0.3333, 0.4327], ["Si", 0.6667, 0.6667, 0.4327], ["Si", 0.8333, 0.0, 0.4327], ["Si", 0.6667, 0.1667, 0.4327], ["Si", 0.8333, 0.5, 0.4327], ["Si", 0.0, 0.8333, 0.4327], ["Si", 0.0, 0.3333, 0.4327], ["C", 1.0, 0.5, 0.4191], ["C", 0.1667, 0.8333, 0.4191], ["C", 0.0, 0.0, 0.4191], ["C", 0.1667, 0.3333, 0.4191], ["C", 0.3333, 0.6667, 0.4191], ["C", 0.3333, 0.1667, 0.4191], ["C", 0.5, 0.5, 0.4191], ["C", 0.6667, 0.8333, 0.4191], ["C", 0.5, 1.0, 0.4191], ["C", 0.6667, 0.3333, 0.4191], ["C", 0.8333, 0.6667, 0.4191], ["C", 0.8333, 0.1667, 0.4191], ["Si", 1.0, 0.5, 0.3778], ["Si", 0.1667, 0.8333, 0.3778], ["Si", 0.0, 0.0, 0.3778], ["Si", 0.1667, 0.3333, 0.3778], ["Si", 0.3333, 0.6667, 0.3778], ["Si", 0.3333, 0.1667, 0.3778], ["Si", 0.5, 0.5, 0.3778], ["Si", 0.6667, 0.8333, 0.3778], ["Si", 0.5, 1.0, 0.3778], ["Si", 0.6667, 0.3333, 0.3778], ["Si", 0.8333, 0.6667, 0.3778], ["Si", 0.8333, 0.1667, 0.3778], ["C", 0.1667, 0.6667, 0.3641], ["C", 0.3333, 0.0, 0.3641], ["C", 0.1667, 0.1667, 0.3641], ["C", 0.3333, 0.5, 0.3641], ["C", 0.5, 0.8333, 0.3641], ["C", 0.5, 0.3333, 0.3641], ["C", 0.6667, 0.6667, 0.3641], ["C", 0.8333, 0.0, 0.3641], ["C", 0.6667, 0.1667, 0.3641], ["C", 0.8333, 0.5, 0.3641], ["C", 0.0, 0.8333, 0.3641], ["C", 0.0, 0.3333, 0.3641], ["H", 0.1667, 0.6667, 0.3407], ["H", 0.3333, 0.0, 0.3407], ["H", 0.1667, 0.1667, 0.3407], ["H", 0.3333, 0.5, 0.3407], ["H", 0.5, 0.8333, 0.3407], ["H", 0.5, 0.3333, 0.3407], ["H", 0.6667, 0.6667, 0.3407], ["H", 0.8333, 0.0, 0.3407], ["H", 0.6667, 0.1667, 0.3407], ["H", 0.8333, 0.5, 0.3407], ["H", 0.0, 0.8333, 0.3407], ["H", 0.0, 0.3333, 0.3407], ["Si", 0.9983, 0.4982, 0.0004], ["Si", 0.1673, 0.8358, 0.9996], ["Si", 0.9997, 0.9989, 0.9987], ["Si", 0.1664, 0.3328, 0.0006], ["Si", 0.3294, 0.6671, 0.9988], ["Si", 0.333, 0.1671, 0.9994], ["Si", 0.5006, 0.5005, 0.0008], ["Si", 0.6648, 0.8284, 0.9994], ["Si", 0.4962, 0.9966, 0.0008], ["Si", 0.6665, 0.3384, 0.9995], ["Si", 0.8371, 0.6706, 0.0003], ["Si", 0.8322, 0.1621, 0.9993], ["C", 0.1647, 0.6667, 0.0133], ["C", 0.3329, 0.0008, 0.0139], ["C", 0.1663, 0.1664, 0.0133], ["C", 0.3326, 0.5014, 0.0131], ["C", 0.4983, 0.8308, 0.0133], ["C", 0.4991, 0.3331, 0.0136], ["C", 0.6675, 0.6658, 0.014], ["C", 0.8318, 0.9974, 0.013], ["C", 0.6665, 0.1676, 0.012], ["C", 0.8338, 0.5008, 0.0139], ["C", 0.0023, 0.836, 0.0136], ["C", 0.9978, 0.3304, 0.0132], ["Si", 0.1663, 0.6669, 0.0546], ["Si", 0.3329, 0.0, 0.0548], ["Si", 0.1665, 0.1663, 0.0545], ["Si", 0.3333, 0.5005, 0.0546], ["Si", 0.4993, 0.8323, 0.0546], ["Si", 0.4999, 0.3331, 0.0547], ["Si", 0.6669, 0.6667, 0.0549], ["Si", 0.8331, 0.9995, 0.0544], ["Si", 0.6669, 0.1671, 0.0543], ["Si", 0.8333, 0.5002, 0.0548], ["Si", 0.0006, 0.8341, 0.0546], ["Si", 0.9992, 0.3323, 0.0547], ["C", 0.1667, 0.5, 0.0685], ["C", 0.3333, 0.8333, 0.0685], ["C", 0.1667, 1.0, 0.0685], ["C", 0.3333, 0.3333, 0.0685], ["C", 0.5, 0.6667, 0.0685], ["C", 0.5, 0.1667, 0.0685], ["C", 0.6667, 0.5, 0.0685], ["C", 0.8333, 0.8333, 0.0685], ["C", 0.6667, 1.0, 0.0685], ["C", 0.8333, 0.3333, 0.0685], ["C", 0.0, 0.6667, 0.0685], ["C", 0.0, 0.1667, 0.0685], ["Si", 0.1667, 0.5, 0.1098], ["Si", 0.3333, 0.8333, 0.1098], ["Si", 0.1667, 1.0, 0.1098], ["Si", 0.3333, 0.3333, 0.1098], ["Si", 0.5, 0.6667, 0.1098], ["Si", 0.5, 0.1667, 0.1098], ["Si", 0.6667, 0.5, 0.1098], ["Si", 0.8333, 0.8333, 0.1098], ["Si", 0.6667, 1.0, 0.1098], ["Si", 0.8333, 0.3333, 0.1098], ["Si", 0.0, 0.6667, 0.1098], ["Si", 0.0, 0.1667, 0.1098], ["C", 0.1667, 0.6667, 0.1235], ["C", 0.3333, 0.0, 0.1235], ["C", 0.1667, 0.1667, 0.1235], ["C", 0.3333, 0.5, 0.1235], ["C", 0.5, 0.8333, 0.1235], ["C", 0.5, 0.3333, 0.1235], ["C", 0.6667, 0.6667, 0.1235], ["C", 0.8333, 0.0, 0.1235], ["C", 0.6667, 0.1667, 0.1235], ["C", 0.8333, 0.5, 0.1235], ["C", 0.0, 0.8333, 0.1235], ["C", 0.0, 0.3333, 0.1235], ["Si", 0.1667, 0.6667, 0.1647], ["Si", 0.3333, 0.0, 0.1647], ["Si", 0.1667, 0.1667, 0.1647], ["Si", 0.3333, 0.5, 0.1647], ["Si", 0.5, 0.8333, 0.1647], ["Si", 0.5, 0.3333, 0.1647], ["Si", 0.6667, 0.6667, 0.1647], ["Si", 0.8333, 0.0, 0.1647], ["Si", 0.6667, 0.1667, 0.1647], ["Si", 0.8333, 0.5, 0.1647], ["Si", 0.0, 0.8333, 0.1647], ["Si", 0.0, 0.3333, 0.1647], ["C", 1.0, 0.5, 0.1783], ["C", 0.1667, 0.8333, 0.1783], ["C", 0.0, 0.0, 0.1783], ["C", 0.1667, 0.3333, 0.1783], ["C", 0.3333, 0.6667, 0.1783], ["C", 0.3333, 0.1667, 0.1783], ["C", 0.5, 0.5, 0.1783], ["C", 0.6667, 0.8333, 0.1783], ["C", 0.5, 1.0, 0.1783], ["C", 0.6667, 0.3333, 0.1783], ["C", 0.8333, 0.6667, 0.1783], ["C", 0.8333, 0.1667, 0.1783], ["Si", 1.0, 0.5, 0.2195], ["Si", 0.1667, 0.8333, 0.2195], ["Si", 0.0, 0.0, 0.2195], ["Si", 0.1667, 0.3333, 0.2195], ["Si", 0.3333, 0.6667, 0.2195], ["Si", 0.3333, 0.1667, 0.2195], ["Si", 0.5, 0.5, 0.2195], ["Si", 0.6667, 0.8333, 0.2195], ["Si", 0.5, 1.0, 0.2195], ["Si", 0.6667, 0.3333, 0.2195], ["Si", 0.8333, 0.6667, 0.2195], ["Si", 0.8333, 0.1667, 0.2195], ["C", 0.1667, 0.6667, 0.2333], ["C", 0.3333, 0.0, 0.2333], ["C", 0.1667, 0.1667, 0.2333], ["C", 0.3333, 0.5, 0.2333], ["C", 0.5, 0.8333, 0.2333], ["C", 0.5, 0.3333, 0.2333], ["C", 0.6667, 0.6667, 0.2333], ["C", 0.8333, 0.0, 0.2333], ["C", 0.6667, 0.1667, 0.2333], ["C", 0.8333, 0.5, 0.2333], ["C", 0.0, 0.8333, 0.2333], ["C", 0.0, 0.3333, 0.2333], ["H", 0.1667, 0.6667, 0.2566], ["H", 0.3333, 0.0, 0.2566], ["H", 0.1667, 0.1667, 0.2566], ["H", 0.3333, 0.5, 0.2566], ["H", 0.5, 0.8333, 0.2566], ["H", 0.5, 0.3333, 0.2566], ["H", 0.6667, 0.6667, 0.2566], ["H", 0.8333, 0.0, 0.2566], ["H", 0.6667, 0.1667, 0.2566], ["H", 0.8333, 0.5, 0.2566], ["H", 0.0, 0.8333, 0.2566], ["H", 0.0, 0.3333, 0.2566], ["O", 0.9493, 0.9468, 0.7608], ["O", 0.312, 0.6607, 0.9625], ["O", 0.2474, 0.7285, 0.6771], ["Y", 0.3457, 0.9543, 0.6602], ["O", 0.6166, 0.3561, 0.8769], ["O", 0.6091, 0.5199, 0.7417], ["O", 0.3234, 0.3825, 0.6882], ["O", 0.3351, 0.1635, 0.9637], ["O", 0.6602, 0.34, 0.6327], ["O", 0.9307, 0.2543, 0.8992], ["Y", 0.3743, 0.2334, 0.8014], ["Y", 0.8287, 0.9806, 0.6651], ["O", 0.3115, 0.0674, 0.6962], ["O", 0.9468, 0.496, 0.7597], ["Y", 0.3733, 0.8974, 0.7992], ["O", 0.1322, 0.7051, 0.8541], ["Sc", 0.4169, 0.3337, 0.8873], ["Y", 0.7936, 0.3313, 0.6646], ["O", 0.3375, 0.1415, 0.6329], ["O", 0.0314, 0.7434, 0.7163], ["O", 0.6997, 0.2863, 0.715], ["O", 0.7902, 0.5319, 0.6809], ["Y", 0.711, 0.5286, 0.8446], ["O", 0.603, 0.141, 0.9195], ["Y", 0.2098, 0.1867, 0.6632], ["Y", 0.1012, 0.3387, 0.7883], ["O", 0.3168, 0.182, 0.7518], ["O", 0.8102, 0.9493, 0.8104], ["O", 0.8548, 0.6841, 0.8078], ["Y", 0.6306, 0.9605, 0.9356], ["O", 0.9967, 0.4919, 0.9644], ["O", 0.2007, 0.5645, 0.9062], ["Y", 0.899, 0.2753, 0.7311], ["O", 0.8656, 0.4451, 0.8347], ["O", 0.566, 0.8896, 0.8899], ["Y", 0.4762, 0.1235, 0.7342], ["O", 0.3359, 0.6035, 0.7197], ["O", 0.3484, 0.1178, 0.8964], ["Y", 0.8065, 0.5308, 0.7272], ["O", 0.0247, 0.0579, 0.693], ["Sc", 0.1257, 0.6643, 0.9382], ["O", 0.3828, 0.8848, 0.7411], ["Y", 0.6516, 0.6112, 0.6604], ["O", 0.6576, 0.8213, 0.9639], ["Y", 0.0358, 0.1703, 0.9345], ["Y", 0.818, 0.3237, 0.9342], ["Y", 0.1827, 0.6653, 0.7371], ["O", 0.5117, 0.1223, 0.7822], ["O", 0.1257, 0.417, 0.8389], ["Y", 0.6417, 0.62, 0.7844], ["O", 0.3514, 0.3475, 0.8476], ["O", 0.8653, 0.2082, 0.7787], ["Sc", 0.3595, 0.0322, 0.938], ["O", 0.8443, 0.6785, 0.9651], ["O", 0.6774, 0.7818, 0.6901], ["Y", 0.6637, 0.8891, 0.8454], ["O", 0.6061, 0.7923, 0.7669], ["O", 0.0051, 0.0152, 0.6342], ["O", 0.1383, 0.1749, 0.8096], ["O", 0.0036, 0.4409, 0.6943], ["Y", 0.0016, 0.9303, 0.8069], ["Y", 0.1085, 0.9827, 0.7273], ["Y", 0.3351, 0.4992, 0.9354], ["O", 0.6668, 0.0987, 0.8378], ["Y", 0.7205, 0.258, 0.8048], ["O", 0.0199, 0.982, 0.8589], ["O", 0.6073, 0.3962, 0.8075], ["O", 0.9118, 0.5386, 0.9113], ["O", 0.8468, 0.6806, 0.633], ["Y", 0.1818, 0.9287, 0.8704], ["O", 0.2245, 0.6163, 0.7882], ["Sc", 0.7922, 0.9875, 0.7682], ["O", 0.9937, 0.5004, 0.6353], ["Y", 0.3555, 0.4068, 0.7347], ["O", 0.5158, 0.9921, 0.6327], ["O", 0.1704, 0.3447, 0.6352], ["Y", 0.2186, 0.5073, 0.6744], ["O", 0.4774, 0.4957, 0.6318], ["Y", 0.6861, 0.5431, 0.9368], ["O", 0.4855, 0.9844, 0.965], ["O", 0.6757, 0.8178, 0.6332], ["Y", 0.3615, 0.5554, 0.8239], ["Y", 0.0163, 0.6772, 0.666], ["O", 0.6741, 0.3596, 0.9635], ["O", 0.1206, 0.3284, 0.7433], ["Y", 0.1142, 0.2232, 0.8584], ["Y", 0.0298, 0.6234, 0.8053], ["O", 0.4324, 0.7849, 0.8343], ["O", 0.1663, 0.3357, 0.9644], ["O", 0.0012, 0.0054, 0.9633], ["O", 0.5024, 0.5021, 0.965], ["O", 0.3799, 0.4471, 0.7859], ["O", 0.218, 0.2893, 0.9039], ["O", 0.8268, 0.1655, 0.6369], ["O", 0.7388, 0.039, 0.7264], ["O", 0.1595, 0.835, 0.6323], ["Y", 0.3353, 0.7454, 0.8794], ["Y", 0.0002, 0.4686, 0.8739], ["O", 0.3547, 0.0334, 0.838], ["O", 0.2582, 0.8475, 0.909], ["O", 0.5157, 0.5316, 0.9061], ["O", 0.8325, 0.1558, 0.9618], ["Y", 0.5499, 0.129, 0.874], ["Y", 0.5449, 0.8092, 0.7233], ["O", 0.5965, 0.6518, 0.8333], ["O", 0.1793, 0.8412, 0.9636], ["O", 0.1558, 0.8532, 0.7911]]}, "definitions": "The barrier for holes is the channel's valence edge less the insulator's, and that for electrons is the insulator's conduction edge less the channel's. By our own rule, the glass's valence edge passes over one filled level for every 20 anions, which in oxides usually puts it 0.2 to 0.7 eV under the highest, and with nitrogen can put it further. Its conduction edge passes over up to as many empty levels that are spread over fewer than ten atoms.", "run_times": ["r²SCAN and HSE06 on the channel's crystal (8 atoms): 8 s on 16 vCPUs (Intel Xeon).", "melt, quench and vibrations of the glass with PET-MAD, 6 runs (100 atoms): 819 to 1,998 s each on 4 vCPUs (AMD EPYC, Intel Xeon).", "r²SCAN relaxation of the glass in the DFT code, 6 runs (100 atoms): 170 to 833 s each on 16 vCPUs (AMD EPYC, Intel Xeon).", "levels of the glass in the DFT code, once with HSE06 and twice with dielectric-dependent PBE0, 6 runs (100 atoms): 193 to 390 s each on 16 vCPUs (AMD EPYC).", "melt and quench of the insulator on the channel with PET-MAD, 10 runs (275 atoms): 743 to 4,496 s each on 16 vCPUs (AMD EPYC, Intel Xeon).", "r²SCAN relaxation of the stack in the DFT code, 10 runs (371 atoms): 189 to 1,110 s each on 16 vCPUs (AMD EPYC, Intel Xeon)."]}